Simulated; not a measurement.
{"formula": "Pt(NH3)2Cl2", "space_group": "P4/mnc", "property": "orbital make-up of the electronic states", "method": {"name": "r²SCAN+rVV10, with Löwdin's projections of the states", "program": "our DFT code", "known_error": "In our tests on 61 crystals, our DFT code and VASP agreed within 0.05 eV on a centre and 1 point on a share nine times in ten, but another choice of orbitals often changes a share by 10 to 60% of itself, and typically moves a centre by 0.1 eV, or by 0.3 for an early metal's d and 0.7 for a metal's p."}, "notes": ["Our DFT code projects the states on free atoms' orbitals, made orthogonal by Löwdin's method, and our own script averages over energy, so counts and shares are approximate.", "A shell's centre is the mean energy of the middle 80% of its filled states, over all its element's atoms, and its marks are the means around their 10% and 90% points. Its count includes its share of the bonds, so a formally empty shell has one too.", "Energies are from the valence-band top, and states are counted down to −12 eV. A shell may have gaps between its marks, so its centre is a mean and needn't be a level. Weight in a distant band can pull a mark far out, and the centre too.", "The shares of the highest filled and the lowest empty state are means over any states that are degenerate with them. Those within 0.3 eV can differ, since a flatter band nearby can outweigh that state.", "The rest of the states lies in shells that aren't named, such as most elements' outer s, or in no orbital, as between the atoms. Most metals' empty p shells aren't projected on, so their neighbours' counts and shares take in part of that weight.", "These states are calculated without spin–orbit coupling, which would split Pt 5d."], "caution": "Some of these results are doubtful; see the notes after them.", "values": {"filled_shells": {"Pt 5d": {"electrons_per_atom": 8.6, "centre_eV": -3.19, "lower_mark_eV": -6.9, "upper_mark_eV": -1.5}, "N 2p": {"electrons_per_atom": 4.2, "centre_eV": -8.64, "lower_mark_eV": -10.0, "upper_mark_eV": -5.5}, "H 1s": {"electrons_per_atom": 0.4, "centre_eV": -9.49, "lower_mark_eV": -10.2, "upper_mark_eV": -6.6}, "Cl 3p": {"electrons_per_atom": 5.5, "centre_eV": -4.27, "lower_mark_eV": -6.3, "upper_mark_eV": -2.5}}, "shares_within_0.3_eV_of_the_valence_band_top_percent": {"Pt 5d": 81, "Cl 3p": 6, "N 2p": 4, "the rest": 9}, "shares_within_0.3_eV_of_the_conduction_band_bottom_percent": {"Pt 5d": 47, "Cl 3p": 40, "H 1s": 3, "N 2p": 1, "the rest": 9}, "shares_of_the_highest_filled_state_percent": {"Pt 5d": 82, "Cl 3p": 7, "N 2p": 4, "the rest": 8}, "shares_of_the_lowest_empty_state_percent": {"Pt 5d": 48, "Cl 3p": 36, "H 1s": 4, "N 2p": 2, "the rest": 11}}, "structure": {"cell": {"a": 8.992, "c": 6.266}, "sites": [["Pt", "2a", 0, 0, 0], ["Pt", "2b", 0, 0, 0.5], ["N", "8h", 0.0646, 0.2181, 0], ["H", "8h", 0.0226, 0.7093, 0], ["H", "16i", 0.127, 0.2414, 0.1311], ["Cl", "8h", 0.2471, 0.5564, 0]], "relaxed_in": "r²SCAN+rVV10", "starting_structure": "a measured one from the Crystallography Open Database"}, "ground_state": {"method": "r²SCAN+rVV10", "program": "our DFT code", "energy_above_hull_meV_per_atom": 62, "magnetic_order": "none"}, "notes_on_the_results": {"notes": ["What a shell has below the lowest energy that is counted, as in the 2s bands of N, O and F, is left out, so its count can be short. That limit may run through a band here, so the marks and centres of N 2p and H 1s may depend on it.", "The remaining notes are on the crystal's structure and ground state.", "In our tests on crystals of molecules, so narrow a gap in r²SCAN+rVV10 was typically 25 to 40% narrower than HSE06's."]}, "run_times": {"this_property": ["Our DFT code, r²SCAN+rVV10 single point with density of states (44 atoms, 80 k-points, 441-point k-mesh for the density of states): 54 s on 16 vCPUs (Intel Xeon)."]}}